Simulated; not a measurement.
{"series": "Mg in place of Al at the dislocations of AlN", "what_changes": "the dislocation", "about": "These values are gathered from the members' own records, and the series may have further members that aren't given here. A pair of members is compared in the methods that have both. The methods disagree on it if two put it in opposite orders, each by more than any stated margin, and it's otherwise too close to tell if one is within that margin. Signs are counted likewise. A percentage is null where the mean size is within the margin. Agreement between methods doesn't show that they're right.", "quantities": [{"quantity": "the binding energy at the best place found, with the Fermi level at mid-gap unless a note says otherwise, in eV (positive for attraction)", "methods_and_checks": ["Plane-wave PAW DFT, on periodic arrays of dislocations 1 to 4 nm apart. r²SCAN relaxed the structures, and the other methods are single points. This kind of calculation missed its small check against measurements. In Si, r²SCAN binds neutral O 44% and neutral B 90% more strongly than measured, and neutral Au 53% more weakly, though measurements average over sites. A weaker check of sites, mostly against images of nitride alloys, passed with 9 of 10: in eight cases in GaN, AlN and diamond (four from one experiment) r²SCAN puts the solute on the observed side of the core, as its size alone would, and in GaN it picks the dislocation that gathers more Al, but not the one that gathers more Mg. Binding energies in other hosts, and the charge levels, are unchecked."], "members": [{"member": "perfect basal screw dislocation (shuffle set)", "note": "Its charge is −1 at the core and −1 in the perfect crystal.", "r²SCAN": 0.92, "HSE06": 0.91, "dielectric-dependent r²SCAN hybrid": 0.95}, {"member": "threading edge (a-type) dislocation (4 ring)", "note": "Its charge is −1 at the core and −1 in the perfect crystal. Its record lists doubts.", "r²SCAN": 1.6, "HSE06": 1.57, "dielectric-dependent r²SCAN hybrid": 1.69}, {"member": "threading screw (c-type) dislocation", "note": "Its charge is −1 at the core and −1 in the perfect crystal.", "r²SCAN": 1.9, "HSE06": 1.91, "dielectric-dependent r²SCAN hybrid": 1.96}, {"member": "threading mixed (a+c) dislocation", "note": "Its charge is −1 at the core and −1 in the perfect crystal. Its record lists doubts.", "r²SCAN": 1.25, "HSE06": 1.24, "dielectric-dependent r²SCAN hybrid": 1.33}], "agreement": {"margin": 0.03, "all methods": {"on_each_member's_sign": {"agree": 4, "disagree": 0}, "on_each_pair's_order": {"agree": 6, "disagree": 0}}, "HSE06 against r²SCAN": {"on_each_member's_sign": {"agree": 4, "disagree": 0}, "on_each_pair's_order": {"agree": 6, "disagree": 0}, "mean_difference": -0.01, "mean_absolute_difference_as_percent_of_the_mean_size": 1.1, "mean_absolute_difference_in_changes_between_members_as_percent_of_their_mean_size": 3.6}, "dielectric-dependent r²SCAN hybrid against r²SCAN": {"on_each_member's_sign": {"agree": 4, "disagree": 0}, "on_each_pair's_order": {"agree": 6, "disagree": 0}, "mean_difference": 0.065, "mean_absolute_difference_as_percent_of_the_mean_size": 4.6, "mean_absolute_difference_in_changes_between_members_as_percent_of_their_mean_size": 6.1}}}]}